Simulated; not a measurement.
{"formula": "NiPd3Si4", "space_group": "P2_1/m", "property": "dilute substitutional solute", "of": {"solute": "S"}, "method": {"name": "r²SCAN supercell, relaxed in a fixed cell and corrected for its strain", "program": "dft", "known_error": "In pure non-magnetic metals, plain r²SCAN missed 22 measured heats of solution by 0.13 eV on average and up to 0.5, 32 changes of volume by 0.6 Å³ and up to 3.8, with transition metals' the worst, and 18 bindings with a vacancy by 0.07 eV and up to 0.2, and all three heats at saturation were 0.3 to 0.7 eV too high; no compound was checked."}, "notes": ["One atom of S took the place of one of Si or Ni or Pd in a supercell of 96 atoms that repeats every 10.9 Å, and the atoms were relaxed in the fixed cell. Each of eight unlike sites was calculated.", "No site between the atoms was calculated. Each relaxation kept its starting symmetry, so a lower form with less would have been missed. Zero-point motion and the entropy of vibrations are left out.", "An element's sites are numbered in the order in which the structure lists them."], "values": {"replaces": "Si", "site": ["Si", "2e", 0.6821, 0.25, 0.2787], "heat_of_solution_from_its_element_eV": 0.89, "chemical_potential_of_the_replaced_atom_for_that_heat_from_its_element_eV": 0.0, "heat_of_solution_at_saturation_eV": 2.02, "change_of_volume_Å3_per_solute_atom": 3.5}, "structure": {"cell": {"a": 5.471, "b": 3.431, "c": 12.009, "beta": 90.19}, "sites": [["Ni", "2e", 0.0029, 0.25, 0.1501], ["Pd", "2e", 0.0065, 0.25, 0.6601], ["Pd", "2e", 0.501, 0.25, 0.0936], ["Pd", "2e", 0.5048, 0.25, 0.5995], ["Si", "2e", 0.1565, 0.25, 0.9619], ["Si", "2e", 0.1767, 0.25, 0.463], ["Si", "2e", 0.6821, 0.25, 0.2787], ["Si", "2e", 0.6971, 0.25, 0.7975]], "relaxed_in": "r²SCAN", "starting_structure": "an ordered model of a disordered alloy, made by putting other elements into a structure from the Materials Project or the Crystallography Open Database and relaxing it with the learned potential PET-OMat"}, "ground_state": {"method": "r²SCAN", "program": "dft", "energy_above_hull_meV_per_atom": 37, "magnetic_order": "none"}, "notes_on_the_results": {"notes": ["Its heat of solution on Si3 is 0.89 eV, counted from orthorhombic S₈ (space group Fddd). That is for the growth of the host that favours the solute most, with a chemical potential, counted from the element at 0 K, of 0.00 eV for Si, in equilibrium with solid NiSi₂ from the Materials Project and solid Pd₂Si from the Materials Project. It would be 0.91 eV on Si4, 0.98 eV on Si1, 1.06 eV on Si2, 1.81 eV on Ni, 1.83 eV on Pd3, 1.90 eV on Pd1 and 2.03 eV on Pd2, in the growth that favours each. At saturation the heat on Si3 is 2.02 eV, with chemical potentials, counted from the elements at 0 K, of −1.14 eV for S and 0.00 eV for Si, in equilibrium with solid NiSi₂ from the Materials Project, solid Pd₂Si from the Materials Project and solid SiS₂ from the Materials Project. The higher that is, the less dissolves. The host lies 37 meV per atom above its competing phases, which set the chemical potentials. Its own atoms' are on average that much higher, and one element's may be several times that, which would shift the heats.", "Relaxing moves the nearest atoms: 1 Ni by 0.06 Å outwards; 5 Pd by 0.06 Å outwards on average. By the cell's stress and the host's bulk modulus, each atom of S would swell the crystal by 3.5 Å³, or 25% of a mean atom's volume. No moment was put on the solute."]}, "run_times": {"this_property": ["Choice of a supercell: 2 s on 16 vCPUs (AMD EPYC).", "r²SCAN single point, 19 runs: from 22 s (16 atoms, 648 k-points) to 6.5 min (96 atoms, 108 k-points) on 16 vCPUs, summing to 65 min.", "r²SCAN relaxation in a fixed cell, 16 runs (96 atoms, 12 k-points): from 74 s (4 steps) to 2.7 min (9 steps) on 16 vCPUs (AMD EPYC), summing to 28 min.", "Together these used 25 vCPU-hours.", "Its runs, timed or not, include those on the perfect crystal, but not any shared ones behind its elements' energies and its competing phases."]}}